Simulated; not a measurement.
{"series": "Al on Bi's site in different crystals", "what_changes": "the host, in order of its band gap", "about": "These values are gathered from the members' own records, and the series may have further members that aren't given here. A pair of members is compared in the methods that have both. The methods disagree on it if two put it in opposite orders, each by more than any stated margin, and it's otherwise too close to tell if one is within that margin. Signs are counted likewise. A percentage is null where the mean size is within the margin. Agreement between methods doesn't show that they're right.", "quantities": [{"quantity": "formation energy from the elements at 0 K, with the Fermi level in mid-gap, in eV", "methods_and_checks": ["The guest comes from its element at 0 K, and any atom that it replaces returns to its own, so no compound limits their chemical potentials. The Fermi level is in the middle of HSE06's gap, and each method has its own lowest charge there. The elements have r²SCAN's structures and magnetic orders in each method, but for weak moments and moves worth under 0.05 eV, and any change that r²SCAN found in a larger supercell is added in each. Unless it's noted otherwise, the r²SCAN and rev-vdW-DF2 values are VASP's, shifted by our DFT code's difference from it on single points in r²SCAN. The HSE06 value comes from the same code and supercells as its levels, with no dispersion forces. The rev-vdW-DF2 value comes from single points in VASP on r²SCAN's structures and spins, at each charge within 0.5 eV of the lowest in r²SCAN. HSE06's and rev-vdW-DF2's formation energies haven't been checked against measurements."], "members": [{"member": "BiSbTe3 (P2/m)", "r²SCAN+rVV10": -0.25, "HSE06": -0.42, "rev-vdW-DF2": -0.25}, {"member": "Bi2Se3 (R-3m)", "r²SCAN+rVV10": -0.83, "HSE06": -1.06, "rev-vdW-DF2": -0.82}, {"member": "Bi2Te3 (R-3m)", "r²SCAN+rVV10": -0.16, "HSE06": -0.32, "rev-vdW-DF2": -0.09}], "agreement": {"margin": 0.1, "all methods": {"on_each_member's_sign": {"agree": 2, "disagree": 0, "too_close_to_tell": 1}, "on_each_pair's_order": {"agree": 2, "disagree": 0, "too_close_to_tell": 1}}, "HSE06 against r²SCAN+rVV10": {"on_each_member's_sign": {"agree": 3, "disagree": 0}, "on_each_pair's_order": {"agree": 2, "disagree": 0, "too_close_to_tell": 1}, "mean_difference": -0.187, "mean_absolute_difference_as_percent_of_the_mean_size": 45.2, "mean_absolute_difference_in_changes_between_members_as_percent_of_their_mean_size": 10.4}, "rev-vdW-DF2 against r²SCAN+rVV10": {"on_each_member's_sign": {"agree": 2, "disagree": 0, "too_close_to_tell": 1}, "on_each_pair's_order": {"agree": 2, "disagree": 0, "too_close_to_tell": 1}, "mean_difference": 0.0267, "mean_absolute_difference_as_percent_of_the_mean_size": 6.5, "mean_absolute_difference_in_changes_between_members_as_percent_of_their_mean_size": 10.4}}}]}